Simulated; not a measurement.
{"formula": "SiO2", "space_group": "Fd-3m", "property": "Seebeck coefficient against doping and temperature", "of": {"carriers": "electrons"}, "method": {"name": "Boltzmann equation at a constant relaxation time, on HSE06's bands with spin–orbit coupling, as our own script fitted them to its levels and r²SCAN's", "program": "The DFT code and BoltzTraP2 26.3.1"}, "notes": ["BoltzTraP2 interpolated the bands from 80 k-points that symmetry leaves distinct, and misses further points near the edges by about 1 meV.", "Each mass is that of one parabolic band with as many electrons and the same conductivity or Seebeck coefficient.", "While one sign of carrier conducts, the coefficient depends on how the relaxation time changes with energy, and not on its length. The second set of values has scattering in proportion to the density of states, which in doped crystals missed measurements by more, nearly always falling short, and sometimes had the wrong sign.", "The highest power factor is sought among the dopings of 10¹⁷ to 10²¹ per cm³ that give the coefficient the carriers' own sign, and leave the Fermi level within 0.5 eV of the gap.", "Doping only moves the Fermi level in the static crystal's bands, which is crude at 10²¹ per cm³. Phonon drag and polarons are left out, and whether the crystal can be so doped or so heated isn't calculated.", "The remaining notes are on the crystal's structure and ground state.", "The gap in r²SCAN is typically 20 to 30% too narrow, by our tests."], "caution": "Some of these results are doubtful; see the notes after them.", "values": {"net_doping_per_cm3": [1e+18, 1e+19, 1e+20, 1e+21], "seebeck_coefficient_microvolt_per_K": {"300 K": [-428, -236, -81, null], "600 K": [-518, -322, -142, null], "900 K": [-571, -374, -186, null]}, "seebeck_coefficient_with_scattering_by_density_of_states_microvolt_per_K": {"300 K": [-379, -192, -56, null], "600 K": [-471, -276, -106, null], "900 K": [-524, -327, -145, null]}, "conductivity_over_relaxation_time_1e18_per_ohm_m_s": {"300 K": [0.046, 0.46, 4.5, null], "600 K": [0.046, 0.46, 4.5, null], "900 K": [0.045, 0.45, 4.4, null]}, "fermi_level_above_the_conduction_band_bottom_eV": {"300 K": [-0.06, 0.0, 0.12, null], "600 K": [-0.18, -0.06, 0.11, null], "900 K": [-0.32, -0.14, 0.08, null]}, "conductivity_mass_in_electron_masses": {"300 K": [0.61, 0.61, 0.62, null], "600 K": [0.62, 0.62, 0.63, null], "900 K": [0.63, 0.63, 0.63, null]}, "seebeck_mass_in_electron_masses": {"300 K": [0.6, 0.6, 0.61, null], "600 K": [0.6, 0.61, 0.61, null], "900 K": [0.61, 0.61, 0.61, null]}, "highest_power_factor_over_relaxation_time_1e10_W_per_m_K2_s": {"300 K": 3.3, "600 K": 9.1, "900 K": 17}, "doping_at_that_power_factor_per_cm3": {"300 K": 4e+19, "600 K": 1e+20, "900 K": 2e+20}, "seebeck_coefficient_at_that_power_factor_microvolt_per_K": {"300 K": -128, "600 K": -132, "900 K": -132}, "gap_of_these_bands_eV": 7.16}, "structure": {"origin_choice": 2, "cell": {"a": 7.401}, "sites": [["Si", "8a", 0.125, 0.125, 0.125], ["O", "16c", 0, 0, 0]], "relaxed_in": "r²SCAN", "starting_structure": "a calculated one from the Materials Project"}, "ground_state": {"method": "r²SCAN", "program": "dft", "energy_above_hull_meV_per_atom": 25, "magnetic_order": "none"}, "notes_on_the_results": {"notes": ["The bands are r²SCAN's, corrected by a fit to HSE06's own levels at 56 k-points. Near the edges the fit misses a point that is left out of it by about 1 meV, on average.", "The bands have a gap of 7.16 eV, against a gap of 6.05 eV in r²SCAN with spin–orbit coupling.", "Within 0.3 eV of their bottom, the conduction bands have minima at Γ (one valley).", "A null Seebeck coefficient at one doping is where the Fermi level would lie over 0.5 eV beyond the gap, which wasn't calculated.", "The remaining notes are on the crystal's structure and ground state.", "The crystal lies 25 meV per atom above another structure of this formula, a measured one (COD 9005017) in space group P3_221."], "on_the_method": {"known_error": "In our only tests with gaps over 1 eV in r²SCAN, on three oxides and TiCoSb, whose gaps reach 2.2 eV, it fell short of all 14 measured coefficients, typically by a third."}}, "run_times": {"this_property": ["r²SCAN+SOC single point with band energies, 3 runs (6 atoms, 5×5×5 k-mesh): from 7 s (bands at 20 k-points) to 8 s (bands at 18 k-points) on 4 vCPUs (AMD EPYC), summing to 22 s.", "r²SCAN+SOC single point with band energies (6 atoms, 5×5×5 k-mesh, bands at 70 k-points): 7 s on 16 vCPUs (AMD EPYC).", "Gaussian-process model of a hybrid's correction to the bands, 3 runs: 1 to 2 s each on 4 vCPUs, summing to 4 s.", "HSE06+SOC single point with band energies, 2 runs (6 atoms, 4×4×4 k-mesh, light settings): 32 s (bands at 28 k-points) and 33 s (bands at 20 k-points) on 16 vCPUs (AMD EPYC).", "BoltzTraP2, band interpolation and Boltzmann transport (6 atoms, 4 bands, 80 irreducible k-points): 7 s on 4 vCPUs (AMD EPYC).", "BoltzTraP2, band interpolation and search for valleys (6 atoms, 4 bands, 80 irreducible k-points): 3 s on 4 vCPUs (AMD EPYC).", "Together these used 22 vCPU-minutes."]}}